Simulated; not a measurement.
{"property": "core-level binding energies and their shifts (XPS)", "surface": "hydroxylated monoclinic HfO₂(001), with 7.6 bridging OH per nm²", "species": "What this step leaves on the surface.", "step": "Later ligand exchange, on hydroxylated monoclinic HfO₂(001), with 7.6 bridging OH per nm²: first Hf(NEtMe)₄ binds at O–H and loses NEtMe as HNEtMe; and in this step the grafted group loses NEtMe as HNEtMe to another O–H", "equation": "O–H* + O–Hf(NEtMe)₃* → (O)₂Hf(NEtMe)₂* + HNEtMe", "notation": "A star marks what is bound to the surface. The atoms before a grafted atom count the surface's hydrogens that its ligands have taken, and it may be bonded to more. NEtMe is ethylmethylamido.", "molecules": ["Hf(NEtMe)₄, tetrakis(ethylmethylamido)hafnium (TEMAH)", "HNEtMe, ethylmethylamine"], "structure_from": "r²SCAN+rVV10 in our DFT code relaxed it, after a search with a learned potential. In that functional the step's energy is +0.43 eV, where a negative one is downhill. That doesn't show that the step occurs, and the product may have lower forms.", "series": ["Core levels after a step on several surfaces: first Hf(NEtMe)₄ binds at X–H and loses NEtMe as HNEtMe; and in this step the grafted group loses NEtMe as HNEtMe to another X–H, changing the surface", "Core levels after a step on hydroxylated monoclinic HfO₂(001), with 7.6 bridging OH per nm²: first HfL₄ binds at O–H and loses L as HL; and in this step the grafted group loses L as HL to another O–H, changing the ligand L", "Core levels after a step on hydroxylated monoclinic HfO₂(001), with 7.6 bridging OH per nm²: Hf(NEtMe)₄ loses one NEtMe after another, the first as it arrives from the gas, changing the number of ligands already lost"], "slab": "The slab was cut from the bulk crystal, with 4 trilayers, of which the lowest is held. Water was split on it, at places that were sought with the learned potential PET-MAD and ranked in r²SCAN+rVV10. Its back has the same ending, which is held too. Here its cell has 72 O, 33 Hf, 30 H, 6 C and 2 N in all, on 1.06 nm², which makes 0.95 of the added species per nm².", "definition": "A binding energy is the energy that takes one electron out of that atom's core shell, with the other electrons relaxed and the nuclei held, as in the main line of an X-ray photoelectron spectrum (XPS). It counts from the clean face's vacuum level, with the substrate's own lines held where they are on the clean face, as spectra are aligned in practice. A measured spectrum counts from the sample's Fermi level, and so lies several eV lower, so it's the distances between the lines here, the substrate's included, that compare with one. A shift is this line less the other, so that a positive one is a higher binding energy. Its initial-state part is the change in the depth of the shell's Kohn–Sham level without a hole, and its final-state part is the rest, which is negative where the hole is better screened. Satellites, multiplets and vibrations are left out.", "method": "Plane-wave PAW DFT in VASP 6.6.1, in r²SCAN, HSE06 and PBEsol, all on that one structure, with a cutoff of 450 eV, real-space projectors, Gaussian smearing of 0.05 eV, the Γ point, and the Coulomb kernel cut off across the vacuum. The PAW files are O, Hf_sv_GW, H, C and N_GW. Each energy is the difference of two self-consistent total energies, with and without the hole (ΔSCF). The hole is spherical and has no spin, and the rest of the core is frozen. The runs have no spin. The electron leaves the slab. Our own classical correction turns the thin slab, with a hole in every cell, into a thick solid with one hole. It treats the hole as a charge in a layered dielectric (after Komsa and Pasquarello, Phys. Rev. Lett. 110, 095505, 2013), whose permittivity is the slab's own answer to a field in r²SCAN. With a hole the bands' fillings are held, with few or no empty bands, so VASP's warnings of too few bands and of their order are expected. The energy is minimised until a step gains under 3 meV, or for at most 16 steps (twice, if those still gain over 30), in PBEsol from the ground state's orbitals, and then in each other functional from the last one's. That aims at the state which grows out of the ground state, though where the hole pulls an empty level down, electrons can drift into it. Charges are Bader's, from critic2, and count the hole's own. They're only a rough guide to a shift, since a hole makes its atom's basin swell, and the border between two atoms of one element moves easily. So a species' gain of Bader electrons overstates what the hole draws from the slab, most of all where its atom is bonded to the surface. A bond here is a distance within about 0.4 Å of the sum of two covalent radii.", "scale": "The calculation gives only differences, so each functional is made to match one measured line of each element, which no shift depends on: Hf 4f7/2 at 14.2 eV from the Fermi level in hafnium (as given by the X-Ray Data Booklet), with HSE06 made to match r²SCAN on HfCl4 gas instead; N 1s at 405.52 eV in NH3 gas (as given by Jana and Herbert, 2023); C 1s at 290.84 eV in CH4 gas (as given by Wang and Chong, 2025); O 1s at 539.9 eV in H2O gas (as given by Ozaki et al., 2016). ", "known_errors": "Our lab check was on OH, water and small molecules on oxides, half of them on TiO₂. r²SCAN missed 14 measured shifts between two lines of one element in one sample by 0.30 eV on average, or 11% of their mean size (HSE06 by 0.31 eV and PBEsol by 0.29 eV), and by 1.1 at most, and had the right sign in 14 of the 14 of 0.2 eV or more. It missed 4 distances between lines of unlike elements by 0.34 eV on average, or 0.16% (HSE06 by 0.26 eV and PBEsol by 0.53 eV), and by 0.5 at most. That met our own marks. It had no case like this one, with such a species on this sort of substrate, so these values' errors may be larger. A transition metal's own line in a compound is less sure: r²SCAN missed 6 measured shifts of Ti, Cr, Fe and Co between gases by 0.45 eV on average, or 18% (HSE06 by 0.30 eV). The scale of Hf is set in a metallic crystal, and carries over to other materials less well. On such scales r²SCAN's binding energies of gases were off from measurements by -0.1 to +0.1 eV for Sn, -1.2 to -0.3 eV for Ti, -1.1 to -0.3 eV for Cr, +0.3 to +0.4 eV for Fe and +0.2 to +0.9 eV for Co (at most 0.3%), and no other element was tested. A distance between such a line and another element's has that error too, and shifts between like compounds should be surer. On the molecules by which we chose the PAW files, r²SCAN's shifts differed on average from those of all-electron PySCF, whose whole core relaxes, by 0.04 eV for Hf (2%; 3 molecules; 0.25 eV in the final-state part alone), 0.04 eV for N (1%; 8 molecules; 0.02 eV in the final-state part alone), 0.05 eV for C (1%; 10 molecules; 0.03 eV in the final-state part alone) and 0.03 eV for O (2%; 8 molecules; 0.05 eV in the final-state part alone). In tests on a few insulators and semiconductors, a line moved by 0.03 eV on average and 0.16 at most with the holes twice as far apart, at the same coverage (21 holes, in PBEsol); by 0.03 eV on average and 0.10 at most with a thicker slab (9 holes, in PBEsol); by 0.01 eV on average and 0.08 at most with a finer k-mesh (15 holes, in PBEsol); by 0.03 eV on average and 0.13 at most with a cutoff of 600 eV and exact projectors (9 holes, in r²SCAN). Between our thin slabs of one compound, the distance of the substrate's own lines from each other varies by up to about 0.4 eV (0.7 in SrTiO₃). No shift of a surface species from a free molecule was checked against measurements, and such a one also has the error of the face's vacuum level. The lines are for this coverage, and include the field of the species in the other cells. In three PBEsol tests outside metals, a quarter of the coverage moved a line by 0.14 to 0.37 eV, or 14 to 27% of the species' change to the vacuum level. A line also depends on its structure: bonds 0.02 Å shorter moved one molecule's Hf 4f by 0.22 eV.", "substrate": {"about": "Its own lines are of a hole on one atom near the clean slab's middle, which is only 5 Å under its outermost atoms, moved by their initial-state shifts to the mean of that element's atoms there.", "binding_energy_eV": {"Hf 4f7/2": {"r²SCAN": 21.39, "HSE06": 21.39, "PBEsol": 21.0}, "O 1s": {"r²SCAN": 535.3, "HSE06": 535.31, "PBEsol": 535.4}}, "standard_deviation_of_those_atoms'_levels_in_r²SCAN_eV": {"Hf": 0.03, "O": 0.16}, "electronic_permittivity_in_the_slab's_middle_in_r²SCAN": 4.3, "change_of_the_vacuum_level_from_the_clean_face's_in_r²SCAN_eV": -0.61}, "lines": [{"line": "Hf 4f7/2", "atom": "Hf1", "which_is": "Hf in C6H16HfN2, bonded to 2 N, and to 3 O of the surface", "atoms_like_it_with_itself": 1, "bond_lengths_ang": {"N": [2.04, 2.22], "surface O": [1.98, 2.03, 2.04]}, "height_over_the_clean_face's_outermost_heavy_atom_ang": 0.9, "binding_energy_eV": {"r²SCAN": 20.85, "HSE06": 20.85, "PBEsol": 20.52}, "shifts": [{"from": "the substrate's own line", "eV": {"r²SCAN": -0.55, "HSE06": -0.53, "PBEsol": -0.48}, "initial-state_part_in_r²SCAN_eV": -0.65, "final-state_part_in_r²SCAN_eV": 0.1}, {"from": "free Hf(NEtMe)4's Hf bonded to 4 N", "eV": {"r²SCAN": 0.71, "HSE06": 0.73, "PBEsol": 0.66}, "initial-state_part_in_r²SCAN_eV": 1.44, "final-state_part_in_r²SCAN_eV": -0.73}], "in_r²SCAN": {"bader_charge_without_and_with_the_hole_e": [2.47, 2.55], "species'_gain_of_bader_electrons_with_the_hole": 0.48, "correction_for_the_hole's_images_already_included_eV": 3.43}}, {"line": "N 1s", "atom": "N2", "which_is": "N in C6H16HfN2, bonded to 2 C and Hf, and to Hf of the surface", "atoms_like_it_with_itself": 1, "bond_lengths_ang": {"C": [1.46, 1.49], "Hf": [2.22], "surface Hf": [2.35]}, "height_over_the_clean_face's_outermost_heavy_atom_ang": 1.2, "binding_energy_eV": {"r²SCAN": 402.83, "HSE06": 402.97, "PBEsol": 402.97}, "shifts": [{"from": "free Hf(NEtMe)4's N bonded to 2 C and Hf", "eV": {"r²SCAN": 0.08, "HSE06": 0.16, "PBEsol": 0.03}, "initial-state_part_in_r²SCAN_eV": 0.94, "final-state_part_in_r²SCAN_eV": -0.86}], "in_r²SCAN": {"bader_charge_without_and_with_the_hole_e": [-1.29, -1.21], "species'_gain_of_bader_electrons_with_the_hole": 0.24, "correction_for_the_hole's_images_already_included_eV": 3.45}}, {"line": "C 1s", "atom": "C3", "which_is": "C in C6H16HfN2, bonded to 3 H and N", "atoms_like_it_with_itself": 2, "bond_lengths_ang": {"H": [1.09, 1.1, 1.1], "N": [1.46]}, "height_over_the_clean_face's_outermost_heavy_atom_ang": 1.7, "binding_energy_eV": {"r²SCAN": 290.43, "HSE06": 290.5, "PBEsol": 290.36}, "shifts": [{"from": "free Hf(NEtMe)4's C bonded to 3 H and N (the mean of 4 such atoms, at 290.79 eV in r²SCAN, which lie from 290.73 to 290.92)", "eV": {"r²SCAN": -0.35, "HSE06": -0.31, "PBEsol": -0.4}, "initial-state_part_in_r²SCAN_eV": 0.68, "final-state_part_in_r²SCAN_eV": -1.03}], "in_r²SCAN": {"bader_charge_without_and_with_the_hole_e": [0.37, -0.77], "species'_gain_of_bader_electrons_with_the_hole": 0.17, "range_of_the_like_atoms'_initial-state_shifts_from_this_one_eV": [0.0, 0.08], "correction_for_the_hole's_images_already_included_eV": 3.48}}, {"line": "N 1s", "atom": "N4", "which_is": "N in C6H16HfN2, bonded to 2 C and Hf", "atoms_like_it_with_itself": 1, "bond_lengths_ang": {"C": [1.45, 1.45], "Hf": [2.04]}, "height_over_the_clean_face's_outermost_heavy_atom_ang": 2.8, "binding_energy_eV": {"r²SCAN": 402.65, "HSE06": 402.75, "PBEsol": 402.81}, "shifts": [{"from": "free Hf(NEtMe)4's N bonded to 2 C and Hf", "eV": {"r²SCAN": -0.1, "HSE06": -0.06, "PBEsol": -0.13}, "initial-state_part_in_r²SCAN_eV": 0.64, "final-state_part_in_r²SCAN_eV": -0.74}], "in_r²SCAN": {"bader_charge_without_and_with_the_hole_e": [-1.29, -1.21], "species'_gain_of_bader_electrons_with_the_hole": 0.23, "correction_for_the_hole's_images_already_included_eV": 3.65}}, {"line": "C 1s", "atom": "C5", "which_is": "C in C6H16HfN2, bonded to 2 H, N and C", "atoms_like_it_with_itself": 2, "bond_lengths_ang": {"H": [1.1, 1.1], "N": [1.45], "C": [1.52]}, "height_over_the_clean_face's_outermost_heavy_atom_ang": 3.6, "binding_energy_eV": {"r²SCAN": 290.73, "HSE06": 290.81, "PBEsol": 290.71}, "shifts": [{"from": "free Hf(NEtMe)4's C bonded to 2 H, N and C", "eV": {"r²SCAN": -0.09, "HSE06": -0.05, "PBEsol": -0.12}, "initial-state_part_in_r²SCAN_eV": 0.66, "final-state_part_in_r²SCAN_eV": -0.75}], "in_r²SCAN": {"bader_charge_without_and_with_the_hole_e": [0.42, -0.74], "species'_gain_of_bader_electrons_with_the_hole": 0.17, "correction_for_the_hole's_images_already_included_eV": 3.78}}, {"line": "C 1s", "atom": "C6", "which_is": "C in C6H16HfN2, bonded to 3 H and C", "atoms_like_it_with_itself": 2, "bond_lengths_ang": {"H": [1.09, 1.09, 1.09], "C": [1.53]}, "height_over_the_clean_face's_outermost_heavy_atom_ang": 2.7, "binding_energy_eV": {"r²SCAN": 289.52, "HSE06": 289.58, "PBEsol": 289.49}, "shifts": [{"from": "free Hf(NEtMe)4's C bonded to 3 H and C", "eV": {"r²SCAN": -0.58, "HSE06": -0.54, "PBEsol": -0.61}, "initial-state_part_in_r²SCAN_eV": 0.33, "final-state_part_in_r²SCAN_eV": -0.91}], "in_r²SCAN": {"bader_charge_without_and_with_the_hole_e": [-0.02, -1.07], "species'_gain_of_bader_electrons_with_the_hole": 0.13, "range_of_the_like_atoms'_initial-state_shifts_from_this_one_eV": [0.0, 0.33], "correction_for_the_hole's_images_already_included_eV": 3.63}}, {"line": "Hf 4f7/2", "atom": "Hf7", "which_is": "surface Hf bonded to 6 O, and to N of the species", "atoms_like_it_with_itself": 1, "bond_lengths_ang": {"O": [2.0, 2.09, 2.16, 2.19, 2.19, 2.38], "species N": [2.35]}, "height_over_the_clean_face's_outermost_heavy_atom_ang": -0.9, "binding_energy_eV": {"r²SCAN": 21.33, "HSE06": 21.34, "PBEsol": 20.94}, "shifts": [{"from": "the substrate's own line", "eV": {"r²SCAN": -0.06, "HSE06": -0.04, "PBEsol": -0.07}, "initial-state_part_in_r²SCAN_eV": -0.13, "final-state_part_in_r²SCAN_eV": 0.07}], "in_r²SCAN": {"bader_charge_without_and_with_the_hole_e": [2.63, 2.76], "correction_for_the_hole's_images_already_included_eV": 3.2}}, {"line": "O 1s", "atom": "O8", "which_is": "surface O bonded to 2 Hf, and to Hf of the species", "atoms_like_it_with_itself": 2, "bond_lengths_ang": {"Hf": [2.05, 2.15], "species Hf": [2.03]}, "height_over_the_clean_face's_outermost_heavy_atom_ang": -0.1, "binding_energy_eV": {"r²SCAN": 535.03, "HSE06": 535.07, "PBEsol": 535.16}, "shifts": [{"from": "the substrate's own line", "eV": {"r²SCAN": -0.27, "HSE06": -0.24, "PBEsol": -0.25}, "initial-state_part_in_r²SCAN_eV": -0.33, "final-state_part_in_r²SCAN_eV": 0.06}], "in_r²SCAN": {"bader_charge_without_and_with_the_hole_e": [-1.27, -0.78], "correction_for_the_hole's_images_already_included_eV": 3.27}}, {"line": "O 1s", "atom": "O9", "which_is": "surface O bonded to 2 Hf, and to Hf of the species", "atoms_like_it_with_itself": 1, "bond_lengths_ang": {"Hf": [2.14, 2.15], "species Hf": [1.98]}, "height_over_the_clean_face's_outermost_heavy_atom_ang": -0.1, "binding_energy_eV": {"r²SCAN": 535.89, "HSE06": 535.93, "PBEsol": 535.97}, "shifts": [{"from": "the substrate's own line", "eV": {"r²SCAN": 0.59, "HSE06": 0.62, "PBEsol": 0.57}, "initial-state_part_in_r²SCAN_eV": 0.46, "final-state_part_in_r²SCAN_eV": 0.13}], "in_r²SCAN": {"bader_charge_without_and_with_the_hole_e": [-1.3, -0.79], "correction_for_the_hole's_images_already_included_eV": 3.27}}], "agreement_of_the_functionals": {"shifts_whose_sign_they_agree_on": 6, "shifts_whose_sign_they_disagree_on": 0, "other_shifts_within_0.1_eV_of_zero_in_one_or_more": 4, "their_mean_span": "0.07 eV, or 20% of the shifts' mean size"}, "clean_face's_top_atoms'_binding_energies_in_r²SCAN_eV": ["O bonded to H and 2 Hf, 0.0 Å deep: 536.45", "Hf bonded to 6 O, 1.2 Å deep: 21.38", "Hf bonded to 7 O, 1.5 Å deep: 21.54", "O bonded to 2 Hf, 0.3 Å deep: 534.67", "O bonded to 3 Hf, 1.7 Å deep: 535.20", "O bonded to 4 Hf, 2.8 Å deep: 535.68", "O bonded to H and 2 Hf, 0.7 Å deep: 536.60"], "structure": {"about": "In Å, with z along the outward normal. The atoms with lines are numbered, and the rest of the species and the slab's nearest atoms follow.", "cell_ang": [[10.179, 0.0, 0.0], [0.0, 10.368, 0.0], [0.0, 0.0, 26.0]], "atoms": ["Hf1 0.00 0.00 0.00", "N2 -2.03 0.86 0.34", "C3 -1.79 2.23 0.79", "N4 0.58 -0.30 1.93", "C5 0.50 -1.49 2.74", "C6 -4.09 0.44 1.80", "Hf7 -2.82 0.33 -1.81", "O8 1.36 -1.15 -0.98", "O9 0.94 1.42 -1.02", "C -2.63 0.11 1.48", "H -4.74 0.16 0.98", "H -4.23 1.50 2.01", "H -4.38 -0.11 2.69", "H -2.02 0.30 2.37", "H -2.56 -0.96 1.27", "H -1.49 2.88 -0.03", "H -1.01 2.28 1.57", "H -2.68 2.67 1.24", "C -0.01 -2.67 1.92", "C 1.22 0.81 2.63", "H -0.08 -3.57 2.54", "H 0.65 -2.89 1.08", "H -1.02 -2.48 1.53", "H 1.49 -1.74 3.14", "H -0.15 -1.32 3.61", "H 2.23 0.55 2.96", "H 0.65 1.12 3.51", "H 1.31 1.68 1.98", "O -4.47 1.30 -1.20", "H -3.74 3.74 -0.07", "O -1.14 -0.99 -1.38", "Hf 2.30 0.24 -2.16", "O -1.53 1.80 -2.54", "H -3.24 -1.99 -0.45", "Hf 0.17 2.91 -2.37", "Hf 0.18 -2.31 -2.34", "O -3.81 -1.31 -0.80", "O -3.38 -1.12 -3.35", "H 2.10 3.30 -0.57", "O -0.96 4.54 -1.57", "O -3.85 1.40 -3.67", "O 0.85 -3.83 -1.19", "H 4.72 0.10 -1.39", "O -3.61 3.84 -1.02", "O 1.74 -1.15 -3.50", "O 1.46 3.93 -0.91", "O 1.18 1.37 -3.66", "H -0.34 5.22 -1.21", "O 4.10 -0.63 -1.73", "O -6.76 1.93 -2.61", "Hf -4.94 2.84 -2.38", "Hf -4.88 -2.33 -2.36"]}, "run_times": ["the ground state of a slab in VASP, in PBEsol and then r²SCAN and then HSE06, with its answer to a field (143 atoms): 2,719 s on 16 vCPUs (Intel Xeon).", "a core hole of a slab in VASP, in PBEsol and then r²SCAN and then HSE06, 9 runs (143 atoms): 1,183 to 2,874 s each on 16 vCPUs (AMD EPYC, Intel Xeon)."]}